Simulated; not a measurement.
{"formula": "MgAgAl2", "space_group": "Cmcm", "property": "Bader charges", "method": {"name": "r²SCAN, with Bader's analysis of the density", "program": "our DFT code", "known_error": "In our tests on over 100 crystals, our DFT code's and VASP's mean charges of an element differed by 0.01 e in the median, and by about 0.3 e at most, in perchlorates, where our DFT code's match a calculation with all the electrons."}, "notes": ["A Bader charge is not an oxidation state: in a salt it's usually smaller, and in an alloy it also counts how the atoms share the space.", "Our own script averages the atoms' charges, and gives any maximum of the density on a bond between two like atoms of a non-metal or metalloid to those atoms.", "Electrons between the atoms, as in an electride, count as an atom's unless the density has a maximum there."], "structure": {"cell": {"a": 4.229, "b": 9.461, "c": 7.293}, "sites": [["Mg", "4c", 0, 0.0728, 0.25], ["Ag", "4c", 0, 0.7851, 0.25], ["Al", "8f", 0, 0.363, 0.0553]], "relaxed_in": "r²SCAN", "starting_structure": "a calculated one from the Alexandria database"}, "values": {"mean_charges_e": {"Mg": 1.57, "Ag": -2.75, "Al": 0.59}, "mean_basin_volumes_Å3": {"Mg": 6.9, "Ag": 33.1, "Al": 16.5}}, "ground_state": {"method": "r²SCAN", "program": "our DFT code", "energy_above_hull_meV_per_atom": 35, "magnetic_order": "none"}, "run_times": {"this_property": ["Our DFT code, r²SCAN single point with Bader charges (8 atoms, 800 k-points): 14 s on 4 vCPUs (AMD EPYC)."]}}